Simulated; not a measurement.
{"formula": "YIn(AsO4)2", "space_group": "I-4m2", "property": "electric field gradients and quadrupole couplings", "method": {"name": "r²SCAN", "program": "dft", "known_error": "In our tests on 74 crystals, 83 quadrupole couplings of various elements lay typically 10% from the measured ones, and within 25% four times in five, though small ones can be far off."}, "notes": ["The gradients are for atoms at rest. Vzz is the tensor's principal value of largest size. A coupling is the size of eQVzz/h, for the isotope's tabulated quadrupole moment Q (Stone, IAEA, INDC(NDS)-0833, 2021). A site's number counts its element's sites in the structure's order.", "Spin–orbit coupling is left out, which can move the gradients at and beside In. In our tests it moved some heavy elements' by next to nothing, and Bi's in Bi₂Se₃ by over half.", "The remaining notes are on the crystal's structure and ground state.", "The gap in r²SCAN is typically 20 to 30% too narrow, by our tests."], "values": {"sites": {"Y": {"Vzz_1e21_V_per_m2": 0.79, "asymmetry": 0.0}, "In": {"Vzz_1e21_V_per_m2": -1.76, "asymmetry": 0.0, "isotope": "115In", "quadrupole_coupling_size_MHz": 32.9, "highest_NQR_line_MHz": 5.48}, "As1": {"Vzz_1e21_V_per_m2": -2.57, "asymmetry": 0.0, "Vzz_axis": "along c", "isotope": "75As", "quadrupole_coupling_size_MHz": 19.3, "highest_NQR_line_MHz": 9.65}, "As2": {"Vzz_1e21_V_per_m2": -4.48, "asymmetry": 0.0, "Vzz_axis": "along c", "isotope": "75As", "quadrupole_coupling_size_MHz": 33.7, "highest_NQR_line_MHz": 16.9}, "O1": {"Vzz_1e21_V_per_m2": 13.9, "asymmetry": 0.23, "isotope": "17O", "quadrupole_coupling_size_MHz": 8.62, "highest_NQR_line_MHz": 2.56}, "O2": {"Vzz_1e21_V_per_m2": 12.6, "asymmetry": 0.29, "isotope": "17O", "quadrupole_coupling_size_MHz": 7.8, "highest_NQR_line_MHz": 2.3}}}, "structure": {"cell": {"a": 6.975, "c": 6.228}, "sites": [["Y", "2a", 0, 0, 0], ["In", "2c", 0, 0.5, 0.25], ["As", "2b", 0, 0, 0.5], ["As", "2d", 0, 0.5, 0.75], ["O", "8i", 0.1842, 0, 0.6769], ["O", "8i", 0.3198, 0, 0.0698]], "relaxed_in": "r²SCAN", "starting_structure": "a calculated one, made by putting other elements into a structure from the Materials Project or the Crystallography Open Database and relaxing it with the learned potential PET-OMat"}, "ground_state": {"method": "r²SCAN", "program": "dft", "energy_above_hull_meV_per_atom": 27, "magnetic_order": "none"}, "notes_on_the_results": {"notes": ["By Löwdin's projections, As1's p orbital along the axis of Vzz holds 0.65 electrons, and the two across it 0.67 each on average; As2's p orbital along the axis of Vzz holds 0.65 electrons, and the two across it 0.67 each on average. These counts move charge from anions to cations, so they compare only between sites with like neighbours, and to about 0.03 electron. In our tests an imbalance of under 0.2 electron followed the gradient poorly."]}, "run_times": {"this_property": ["r²SCAN single point with electric field gradients (12 atoms, 256 k-points): 15 s on 4 vCPUs (AMD EPYC).", "r²SCAN single point (12 atoms, 256 k-points): 16 s on 4 vCPUs (AMD EPYC).", "Together these used 2.1 vCPU-minutes."]}}